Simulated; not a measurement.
{"formula": "BaRhPF", "space_group": "P4/nmm", "property": "relaxed structure and formation energy", "method": {"name": "r²SCAN", "program": "dft", "known_error": "On compounds other than oxides and halides in our tests, it missed measured formation enthalpies by 0.06 eV per atom and volumes by 1.6% on average. Its competing phases and elements may have used any of our builds. Put on one zero, their energies agreed within 0.13 meV per atom in nine of ten, but about one magnetic run in fifty ended in another state."}, "notes": ["A learned potential took the relaxation's first steps, and DFT finished it. No distortion of lower symmetry was looked for, except any that an order of spins or orbitals brings, so the crystal may be unstable against one.", "The hull is built from a list of measured and predicted phases of these elements, in the same method. Most of those were relaxed by a learned potential and then loosely by DFT, which in a few left the potential's cell as it was.", "In our tests the cohesive energies of 22 transition metals missed by 0.4 eV per atom on average, and a compound carries its elements' errors in proportion.", "The states at the Fermi level are averaged over about 0.1 eV.", "The formation energy is relative to bcc Ba, fcc Rh, black P (measured enthalpies usually start from red P or else from white P, which lies higher) and F₂ molecules.", "Our list of phases has no other structure of this formula, so none was compared."], "caution": "Some of these results are doubtful; see the notes after them.", "structure": {"origin_choice": 2, "cell": {"a": 4.093, "c": 9.363}, "sites": [["Ba", "2c", 0.25, 0.25, 0.3268], ["Rh", "2a", 0.75, 0.25, 0], ["P", "2c", 0.25, 0.25, 0.8744], ["F", "2b", 0.75, 0.25, 0.5]], "relaxed_in": "r²SCAN", "before_relaxation": {"source": "a calculated one from the Alexandria database", "space_group": "P4/nmm", "origin_choice": 2, "cell": {"a": 4.183, "c": 9.3}, "sites": [["Ba", "2c", 0.25, 0.25, 0.3252], ["Rh", "2a", 0.75, 0.25, 0], ["P", "2c", 0.25, 0.25, 0.8777], ["F", "2b", 0.75, 0.25, 0.5]]}}, "values": {"formation_energy_eV_per_atom": -2.248, "energy_above_hull_meV_per_atom": 9, "cohesive_energy_eV_per_atom": 5.18, "band_gap_eV": 0.0, "states_at_fermi_level_per_eV_per_atom": 0.3, "unenhanced_sommerfeld_coefficient_mJ_per_K2_per_mol_of_atoms": 0.72, "density_g_per_cm3": 6.14, "volume_Å3_per_atom": 19.61, "magnetic_order": "ferromagnetic", "kind_of_order_is_decided_in_this_method": false, "net_moment_μB_per_formula_unit": 0.37, "dimensions_of_bonding": 3, "is_polar": false, "nearest_neighbours_Å": {"Rh–P": 2.36, "Ba–F": 2.61}, "neighbours": {"Ba": "4 F at 2.61 Å and 4 P at 3.45 Å [BaF₄P₄ square antiprism]", "Rh": "4 P at 2.36 Å and 4 Rh at 2.89 Å [RhP₄ tetrahedron, angles 104 to 120°]", "P": "4 Rh at 2.36 Å and 4 Ba at 3.45 Å", "F": "4 Ba at 2.61 Å"}, "shortest_distances_of_other_pairs_Å": {"Ba–Rh": 3.68}, "lowest_mixture_of_other_formulas": [{"formula": "BaRh2P2", "space_group": "I4/mmm", "share_of_atoms": 0.625, "formation_energy_eV_per_atom": -1.1, "structure_is_from": "the Materials Project"}, {"formula": "BaF2", "space_group": "Fm-3m", "share_of_atoms": 0.375, "formation_energy_eV_per_atom": -4.183, "structure_is_from": "the Materials Project"}], "energy_above_that_mixture_meV_per_atom": 9}, "notes_on_the_results": {"notes": ["Through its 4 P and 4 F, Ba shares faces with 4 Ba, edges with 4 Ba and 4 Rh, and corners with 4 Ba and 8 Rh. Through its 4 P, Rh shares edges with 4 Ba and 4 Rh, and corners with 8 Ba and 4 Rh (Rh–P–Rh 120°).", "The magnetic order is undecided, since the lowest states are too close to rank with confidence. DFT often gives a metal weak moments that the real one lacks, so this one's may not be real."]}, "run_times": {"relaxation_and_ground_state": ["The learned potential PET-MAD, first guess at the structure, which DFT may not use (8 atoms): 9 s on 4 vCPUs (AMD EPYC).", "r²SCAN single point, 9 runs: from 7 s (8 atoms, 196 k-points, light settings) to 27 s (8 atoms, 576 k-points, spin-polarised) on 4 vCPUs (AMD EPYC), summing to 2.2 min.", "r²SCAN single point, 6 runs (spin-polarised): from 8 s (16 atoms, 108 k-points, light settings) to 17 s (32 atoms, 64 k-points, light settings) on 16 vCPUs (AMD EPYC), summing to 77 s.", "r²SCAN relaxation (8 atoms, 256 k-points, spin-polarised, 5 steps): 12 s on 16 vCPUs (AMD EPYC).", "r²SCAN single point (8 atoms, 196 k-points, spin-polarised, light settings): 57 s on 4 vCPUs (AMD EPYC).", "r²SCAN single point with band energies (8 atoms, 576 k-points, bands at 148 k-points, spin-polarised): 21 s on 16 vCPUs (AMD EPYC).", "Together these used 43 vCPU-minutes."]}}